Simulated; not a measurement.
{"formula": "Sr2CeIrO6", "space_group": "P2_1/c", "property": "magnetic moments under pressure", "method": {"name": "r²SCAN, from cells of slightly less and more volume with the shape and atoms relaxed, at 0 K", "program": "The DFT code (and the DFT code for the ground state's spin–orbit coupling)", "known_error": "In our tests of r²SCAN on three strongly magnetic metals, the net moment's fall with pressure was within 12% of the measured one in two of them, but three times too small in YFe₂, and in 29 crystals whose d ln m/d ln V was 1 or more, another meta-GGA found no magnetic order in half, and typically differed by a factor of two in the rest."}, "notes": ["The remaining notes are on the crystal's structure and ground state.", "r²SCAN leaves the 4f electron of trivalent Ce at the Fermi level, which can make an insulator a metal. A partly filled 4f shell has several states in r²SCAN, and a calculation can end in one that is up to 0.1 eV per atom above the lowest.", "The ground state's two gaps alone don't show whether spin–orbit coupling has inverted the bands.", "Without a U, r²SCAN can turn an insulating oxide or halide with moments into a metal.", "The magnetic orders were compared without spin–orbit coupling, which is strong on Ir, and can change which is lowest.", "r²SCAN can give a metal moments that are too large, or that the real one lacks, and can choose the wrong order."], "caution": "Some of these results are doubtful; see the notes after them.", "structure": {"cell": {"a": 5.841, "b": 5.877, "c": 10.042, "beta": 124.99}, "sites": [["Sr", "4e", 0.2628, 0.0368, 0.7516], ["Ce", "2a", 0, 0, 0], ["Ir", "2d", 0.5, 0, 0.5], ["O", "4e", 0.1887, 0.0178, 0.266], ["O", "4e", 0.2668, 0.7066, 0.0411], ["O", "4e", 0.3438, 0.2293, 0.0418]], "relaxed_in": "r²SCAN", "starting_structure": "a measured one from the Crystallography Open Database"}, "values": {"log_moment_slope_with_log_volume": null, "hydrostatic_bulk_modulus_GPa": 151}, "ground_state": {"method": "r²SCAN", "program": "The DFT code, and the DFT code for spin–orbit coupling, in r²SCAN's locally collinear form", "energy_above_hull_meV_per_atom": 15, "magnetic_order": "ferromagnetic", "kind_of_order_is_decided_in_this_method": false}, "notes_on_the_results": {"notes": ["With 2% less and more volume (steps of 0.02 in ln V), and the shape and atoms relaxed, in the same magnetic order, the pressure changes by +3.16 and −2.90 GPa, which is a bulk modulus of 151 GPa. Each 1% of volume changes a by 0.30%, b by 0.36% and c by 0.34%, and the angles too.", "Spin–orbit coupling may invert the bands, and these values, which leave it out, could then be far off.", "The remaining notes are on the crystal's structure and ground state.", "The magnetic order is undecided, since the lowest states are too close to rank with confidence.", "Spin–orbit coupling takes the ground state's largest spin moment from 0.49 to 0.12 μB.", "The run with the coupling has a gap of 0.22 eV, and the ground state has none without it, where one under 0.05 eV counts as none. With the coupling, single spins ended up to 55° from their starting order and axis, so its changes include that.", "With spin–orbit coupling, Ir's spin density can point many ways within each atom, and r²SCAN has no unique form for that. The run with it takes the locally collinear form, which follows the spin's direction at each point. The gap and Ir's spin can depend strongly on that choice, and on the code. The projected form, which is the DFT code's default and takes only the spin along one axis, tends to give narrower gaps, and the multicollinear form wider ones. None is known to be the most accurate."]}, "run_times": {"this_property": ["r²SCAN relaxation in a fixed cell, 7 runs (20 atoms, 300 k-points, spin-polarised): from 3.0 min (3 steps) to 8.7 min (5 steps) on 16 vCPUs, summing to 41 min."]}}